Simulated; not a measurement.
{"formula": "Y2CoPtAl4", "space_group": "Amm2", "property": "Bader charges", "method": {"name": "r²SCAN, with Bader's analysis of the density", "program": "our DFT code", "known_error": "In our tests on over 100 crystals, our DFT code's and VASP's mean charges of an element differed by 0.01 e in the median, and by about 0.3 e at most, in perchlorates, where our DFT code's match a calculation with all the electrons."}, "notes": ["Sites are numbered by element in the order of the structure's list, and are given only where an element's atoms differ by 0.05 e or more.", "A Bader charge is not an oxidation state: in a salt it's usually smaller, and in an alloy it also counts how the atoms share the space.", "Our own script averages the atoms' charges, and gives any maximum of the density on a bond between two like atoms of a non-metal or metalloid to those atoms.", "Electrons between the atoms, as in an electride, count as an atom's unless the density has a maximum there.", "The values leave out spin–orbit coupling.", "The remaining notes are on the crystal's structure and ground state.", "r²SCAN puts the magnetic metals Cr, Fe and Co too low in energy beside many of their compounds, so one that has been made can seem unstable, most of all where that element is among its competing phases."], "values": {"mean_charges_e": {"Y": 1.64, "Co": -3.32, "Pt": -3.97, "Al": 1.0}, "charges_of_unlike_sites_e": {"Y1": 1.6, "Y2": 1.68, "Al1": 0.95, "Al2": 1.05}, "mean_basin_volumes_Å3": {"Y": 16.0, "Co": 28.2, "Pt": 35.6, "Al": 13.0}}, "structure": {"cell": {"a": 7.009, "b": 4.1, "c": 10.301}, "sites": [["Y", "2a", 0, 0, 0], ["Y", "2b", 0.5, 0, 0.1218], ["Co", "2a", 0, 0, 0.2716], ["Pt", "2b", 0.5, 0, 0.8422], ["Al", "4c", 0.1858, 0, 0.7176], ["Al", "4c", 0.2942, 0, 0.3973]], "relaxed_in": "r²SCAN", "starting_structure": "a calculated one from the Open Quantum Materials Database"}, "ground_state": {"method": "r²SCAN", "program": "our DFT code", "energy_above_hull_meV_per_atom": 45, "magnetic_order": "none"}, "run_times": {"this_property": ["Our DFT code, r²SCAN single point with Bader charges (8 atoms, 600 k-points): 42 s on 4 vCPUs (AMD EPYC)."]}}